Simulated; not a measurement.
{"formula": "C6H22N4OS3Sn", "space_group": "P-1", "property": "orbital make-up of the electronic states", "method": {"name": "r²SCAN+rVV10, with Löwdin's projections of the states", "program": "our DFT code", "known_error": "In our tests on 61 crystals, our DFT code and VASP agreed within 0.05 eV on a centre and 1 point on a share nine times in ten, but another choice of orbitals often changes a share by 10 to 60% of itself, and typically moves a centre by 0.1 eV, or by 0.3 for an early metal's d and 0.7 for a metal's p."}, "notes": ["Our DFT code projects the states on free atoms' orbitals, made orthogonal by Löwdin's method, and our own script averages over energy, so counts and shares are approximate.", "A shell's centre is the mean energy of the middle 80% of its filled states, over all its element's atoms, and its marks are the means around their 10% and 90% points. Its count includes its share of the bonds, so a formally empty shell has one too.", "Energies are from the valence-band top, and states are counted down to −12 eV, or −17 for Sn 5s. A shell may have gaps between its marks, so its centre is a mean and needn't be a level. Weight in a distant band can pull a mark far out, and the centre too.", "The shares of the highest filled and the lowest empty state are means over any states that are degenerate with them. Those within 0.3 eV can differ, since a flatter band nearby can outweigh that state.", "The rest of the states lies in shells that aren't named, such as most elements' outer s, or in no orbital, as between the atoms.", "These states are calculated without spin–orbit coupling, which would split Sn 5p.", "The remaining notes are on the crystal's structure and ground state.", "In a crystal of molecules, the gap in r²SCAN+rVV10 was typically 35 to 45% narrower than by G₀W₀ in our tests."], "caution": "Some of these results are doubtful; see the notes after them.", "structure": {"cell": {"a": 7.637, "b": 9.603, "c": 10.702, "alpha": 90.39, "beta": 75.17, "gamma": 68.94}, "sites": [["N", "2i", 0.0072, 0.0379, 0.2029], ["N", "2i", 0.1085, 0.4642, 0.1786], ["N", "2i", 0.2031, 0.6416, 0.6902], ["N", "2i", 0.4134, 0.5668, 0.1503], ["H", "2i", 0.0076, 0.1212, 0.1417], ["H", "2i", 0.0011, 0.949, 0.1498], ["H", "2i", 0.0168, 0.5595, 0.1491], ["H", "2i", 0.0388, 0.7862, 0.5826], ["H", "2i", 0.0618, 0.5599, 0.3653], ["H", "2i", 0.1102, 0.3717, 0.1287], ["H", "2i", 0.1377, -0.0009, 0.2291], ["H", "2i", 0.1445, 0.3613, 0.3476], ["H", "2i", 0.1414, 0.9981, 0.6141], ["H", "2i", 0.2155, 0.5056, 0.5276], ["H", "2i", 0.2465, 0.4748, 0.1538], ["H", "2i", 0.253, 0.4135, 0.6639], ["H", "2i", 0.2929, 0.8942, 0.7073], ["H", "2i", 0.2928, 0.7385, 0.5183], ["H", "2i", 0.3424, 0.1065, 0.4325], ["H", "2i", 0.3063, 0.6018, 0.9177], ["H", "2i", 0.3469, 0.6565, 0.2205], ["H", "2i", 0.3083, 0.4375, 0.8424], ["H", "2i", 0.3892, 0.1719, 0.5463], ["H", "2i", 0.4222, 0.6158, 0.0661], ["H", "2i", 0.4512, 0.6744, 0.7155], ["H", "2i", 0.5035, 0.5007, 0.6296], ["Sn", "2i", 0.41, 0.0975, 0.8859], ["C", "2i", 0.0456, 0.4637, 0.3216], ["C", "2i", 0.1609, 0.9091, 0.6782], ["C", "2i", 0.1662, 0.5188, 0.6343], ["C", "2i", 0.1744, 0.7656, 0.6096], ["C", "2i", 0.3974, 0.5839, 0.7112], ["C", "2i", 0.3891, 0.5127, 0.8376], ["O", "2i", 0.3093, 0.2, 0.486], ["S", "2i", 0.0702, 0.2284, 0.9419], ["S", "2i", 0.3906, 0.8898, 0.3169], ["S", "2i", 0.4671, 0.8386, 0.9384]], "relaxed_in": "r²SCAN+rVV10", "starting_structure": "a measured one from the Crystallography Open Database"}, "values": {"filled_shells": {"N 2p": {"electrons_per_atom": 3.8, "centre_eV": -6.3, "lower_mark_eV": -9.5, "upper_mark_eV": -0.8}, "H 1s": {"electrons_per_atom": 0.6, "centre_eV": -6.19, "lower_mark_eV": -10.1, "upper_mark_eV": -2.7}, "Sn 5s": {"electrons_per_atom": 1.2, "centre_eV": -7.74, "lower_mark_eV": -12.9, "upper_mark_eV": -5.1}, "Sn 5p": {"electrons_per_atom": 2.0, "centre_eV": -4.81, "lower_mark_eV": -11.5, "upper_mark_eV": -1.7}, "C 2p": {"electrons_per_atom": 2.9, "centre_eV": -5.58, "lower_mark_eV": -9.1, "upper_mark_eV": -3.3}, "O 2p": {"electrons_per_atom": 5.0, "centre_eV": -3.8, "lower_mark_eV": -7.4, "upper_mark_eV": -1.7}, "S 3p": {"electrons_per_atom": 4.8, "centre_eV": -1.14, "lower_mark_eV": -3.8, "upper_mark_eV": -0.2}}, "shares_within_0.3_eV_of_the_valence_band_top_percent": {"S 3p": 61, "N 2p": 24, "H 1s": 6, "C 2p": 4, "O 2p": 1, "the rest": 4}, "shares_within_0.3_eV_of_the_conduction_band_bottom_percent": {"S 3p": 46, "Sn 5s": 35, "H 1s": 4, "Sn 5p": 2, "C 2p": 2, "N 2p": 1, "the rest": 11}, "shares_of_the_highest_filled_state_percent": {"N 2p": 47, "S 3p": 26, "H 1s": 11, "C 2p": 8, "the rest": 6}, "shares_of_the_lowest_empty_state_percent": {"S 3p": 40, "Sn 5s": 32, "H 1s": 8, "C 2p": 3, "N 2p": 1, "Sn 5p": 1, "the rest": 15}}, "ground_state": {"method": "r²SCAN+rVV10", "program": "our DFT code", "energy_above_hull_meV_per_atom": 76, "magnetic_order": "none"}, "notes_on_the_results": {"notes": ["What a shell has below the lowest energy that is counted, as in the 2s bands of N, O and F, is left out, so its count can be short. That limit may run through a band here, so the marks and centres of H 1s and Sn 5p may depend on it."]}, "run_times": {"this_property": ["Our DFT code, r²SCAN+rVV10 single point with density of states (74 atoms, 36 k-points, 336-point k-mesh for the density of states): 4.4 min on 16 vCPUs (AMD EPYC)."]}}